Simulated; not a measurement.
{"formula": "Sn2Si2O7", "space_group": "P-1", "property": "effective masses", "method": {"name": "r²SCAN without spin–orbit coupling or phonons, as the bare bands' conductivity masses, averaged over each edge's carriers at 300 K", "program": "The DFT code and BoltzTraP2 26.3.1", "known_error": "We have no test on bands as narrow as its holes', whose masses depend strongly on the functional, and whose real carriers often hop as small polarons, while in our tests the electrons' masses of 12 semiconductors were 8% off HSE06's."}, "notes": ["A carrier's mass is the harmonic mean over directions.", "The distance to the next band is the least at one k-point, among the states within 0.1 eV of the edge.", "Values are capped at 50 mₑ. A heavier mass is only rough, and the interpolation's noise can make it far too light.", "Coordinates of k are in the reciprocal axes of the conventional cell.", "The remaining notes are on the crystal's structure and ground state.", "The gap in r²SCAN is typically 20 to 30% too narrow, by our tests."], "values": {"electron_mass_mₑ": 2.0, "electron_masses_by_direction_mₑ": {"at 31° from [1−1−1]": 1.2, "at 13° from [111]": 2.0, "at 23° from the normal to the ac plane": 6.0}, "electron_density_of_states_mass_mₑ": 3.7, "effective_density_of_conduction_states_at_300_K_per_cm3": 1.8e+20, "conduction_bottom_at": "near k = (0.08, −0.17, 0.28)", "distance_to_the_next_conduction_band_eV": 0.04, "hole_mass_mₑ": 9.6, "hole_masses_by_direction_mₑ": {"at 12° from the normal to the ac plane": 4.0, "at 6° from a": 21, "at 2° from the normal to the ab plane": "over 50"}, "hole_density_of_states_mass_mₑ": 9.7, "effective_density_of_valence_states_at_300_K_per_cm3": 7.6e+20, "valence_top_at": "zone-boundary point k = (0.5, 0.5, 0.5)", "distance_to_the_next_valence_band_eV": 0.03}, "structure": {"cell": {"a": 6.619, "b": 6.682, "c": 12.804, "alpha": 80.32, "beta": 84.9, "gamma": 82.83}, "sites": [["Sn", "2i", 0.0655, 0.2563, 0.3812], ["Sn", "2i", 0.1563, 0.7422, 0.8592], ["Sn", "2i", 0.3476, 0.5802, 0.15], ["Sn", "2i", 0.4232, 0.8098, 0.36], ["Si", "2i", 0.0593, 0.2151, 0.7022], ["Si", "2i", 0.149, 0.2241, 0.9258], ["Si", "2i", 0.3551, 0.1056, 0.1278], ["Si", "2i", 0.4324, 0.7115, 0.6291], ["O", "2i", 0.0587, 0.5717, 0.2701], ["O", "2i", 0.0718, 0.7474, 0.0114], ["O", "2i", 0.1022, 0.8982, 0.3507], ["O", "2i", 0.1179, 0.0888, 0.8287], ["O", "2i", 0.1473, 0.2275, 0.1794], ["O", "2i", 0.2176, 0.7624, 0.7006], ["O", "2i", 0.2368, 0.4365, 0.8789], ["O", "2i", 0.2718, 0.2228, 0.6328], ["O", "2i", 0.3062, 0.0871, 0.0069], ["O", "2i", 0.3618, 0.714, 0.5128], ["O", "2i", 0.4092, 0.8783, 0.1954], ["O", "2i", 0.4129, 0.1204, 0.3633], ["O", "2i", 0.4554, 0.7641, 0.8727], ["O", "2i", 0.4519, 0.5116, 0.3207]], "relaxed_in": "r²SCAN", "starting_structure": "a calculated one from the Materials Project"}, "ground_state": {"method": "r²SCAN", "program": "dft", "energy_above_hull_meV_per_atom": 88, "magnetic_order": "none"}, "notes_on_the_results": {"notes": ["Holes, whose edge lies at the zone-boundary point k = (0.5, 0.5, 0.5): 3.97 mₑ at 12° from the normal to the ac plane, 21.1 at 6° from a and 78 at 2° from the normal to the ab plane, with a harmonic mean of 9.62. Their density-of-states mass, with all bands and valleys, is 9.73 mₑ. At the edge's own wavevector, the next band lies 0.06 eV lower. Among the states within 0.1 eV of the edge, that vertical distance falls to about 0.03 eV."]}, "run_times": {"this_property": ["r²SCAN single point with band energies, 6 runs (44 atoms, 24 k-points): from 14 s (bands at 2 k-points) to 87 s (bands at 320 k-points) on 16 vCPUs (AMD EPYC), summing to 5.8 min.", "BoltzTraP2, band interpolation and Boltzmann transport (44 atoms, 7 bands, 569 irreducible k-points): 6 s on 4 vCPUs (AMD EPYC).", "Together these used 94 vCPU-minutes."]}}